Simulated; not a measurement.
{"formula": "Mn6FeZnN2", "space_group": "P4/mmm", "property": "magnetic ground state among collinear orders", "method": {"name": "r²SCAN", "program": "dft", "known_error": "On metals of V to Ni other than oxides and halides in our tests, it told rightly whether a magnet has a net moment or is an antiferromagnet in 82 of 96, made strong magnets' net moments 14% too large on average, and gave moments to 13 of 22 that have no magnetic order. Its competing phases and elements may have used any of our builds. Put on one zero, their energies agreed within 0.13 meV per atom in nine of ten, but about one magnetic run in fifty ended in another state."}, "notes": ["The moments are spins alone, and a site's is that within a sphere whose radius is about 0.4 of its atom's shortest bond.", "A label such as Mn1 counts that element's sites, in the structure's order.", "Plain r²SCAN's moments in the antiferromagnetic metals that we tested were about right where the measured ones are large, but 1 to 2 μB too high where those are about 2 μB or less. Plain r²SCAN also gives moments, small or large, to many metals that have no magnetic order.", "r²SCAN's large moments on Mn made several metals' volumes over 5% too large in our tests.", "r²SCAN puts the magnetic metals Cr, Fe and Co too low in energy beside many of their compounds, so this crystal's energy above the hull may be too high."], "caution": "Some of these results are doubtful; see the notes after them.", "values": {"magnetic_order": "antiferromagnetic", "kind_of_order_is_decided_in_this_method": false, "net_moment_μB_per_formula_unit": 0.0, "site_moments_μB": {"Mn1": [3.01, -3.01], "Mn2": [3.91, -3.91], "Mn3": [3.07, -3.07, 3.03, -3.03], "Fe": [2.18, -2.18], "Zn": [0.07, -0.07], "N": [0.08, -0.08]}, "list_of_orders": [{"order": "spins opposed in all of the Mn2–Mn3 pairs at 2.78 Å, all of the Mn1–Mn3 pairs at 2.79 Å, none of the Fe–Mn1 pairs at 3.93 Å and none of the bridged Mn3–Mn3 pairs at 3.94 Å", "energy_meV_per_magnetic_atom": -59}, {"order": "the ground state's order (spins opposed in all of the Mn2–Mn3 pairs at 2.78 Å, half of the Mn1–Mn3 pairs at 2.79 Å, half of the Fe–Mn1 pairs at 3.93 Å and none of the bridged Mn3–Mn3 pairs at 3.94 Å)", "energy_meV_per_magnetic_atom": -56}, {"order": "spins opposed in half of the Mn2–Mn3 pairs at 2.78 Å, half of the Mn1–Mn3 pairs at 2.79 Å, none of the Fe–Mn1 pairs at 3.93 Å and none of the bridged Mn3–Mn3 pairs at 3.94 Å", "energy_meV_per_magnetic_atom": -48}, {"order": "parallel spins (2.7 μB on Fe)", "energy_meV_per_magnetic_atom": 0}, {"order": "spins opposed in half of the Mn2–Mn3 pairs at 2.78 Å, half of the Mn1–Mn3 pairs at 2.79 Å, all of the Fe–Mn1 pairs at 3.93 Å and all of the bridged Mn3–Mn3 pairs at 3.94 Å", "energy_meV_per_magnetic_atom": 18.1}, {"order": "Fe opposed to Mn (spins opposed in none of the Mn2–Mn3 pairs at 2.78 Å, none of the Mn1–Mn3 pairs at 2.79 Å, all of the Fe–Mn1 pairs at 3.93 Å and none of the bridged Mn3–Mn3 pairs at 3.94 Å)", "energy_meV_per_magnetic_atom": 78}]}, "structure": {"cell": {"a": 3.957, "c": 7.758}, "sites": [["Mn", "1a", 0, 0, 0], ["Mn", "1d", 0.5, 0.5, 0.5], ["Mn", "4i", 0, 0.5, 0.2571], ["Fe", "1b", 0, 0, 0.5], ["Zn", "1c", 0.5, 0.5, 0], ["N", "2g", 0, 0, 0.2531]], "relaxed_in": "r²SCAN", "starting_structure": "a calculated one, made by putting other elements into a structure from the Materials Project or the Crystallography Open Database and relaxing it with the learned potential PET-OMat"}, "ground_state": {"method": "r²SCAN", "program": "dft", "energy_above_hull_meV_per_atom": 26}, "notes_on_the_results": {"notes": ["By their coarse meshes of k-points, the list's energies can be several meV off.", "The magnetic order is undecided, since the lowest states are too close to rank with confidence. One of them has a net moment of 3.7 μB per formula unit, and the values are for another. Spins are opposed in all of the Fe–Mn3 pairs at 2.73 Å and in all of the Mn2–Mn3 pairs at 2.73 Å. The pairs that N bridges at over 140° are Fe–N–Mn at 3.88 Å (180°), half opposed; and Mn–N–Mn at 3.96 Å (178°), all parallel.", "This is the lowest state found from 35 collinear starts. The list's distances and energies, per Mn or Fe atom, are from rougher runs with fewer k-points, on the structure relaxed from parallel spins. With the two compared states relaxed and with the full k-points, this state lies 64 meV per Mn or Fe atom below parallel spins. The order that is lowest in the list ends 2.0 meV per Mn or Fe atom above this one. The list leaves out further states, from −44 up.", "In its magnetic order, a distortion shifts atoms by up to 0.03 Å, which is averaged out in the structure that is given. Before that averaging, Fe has 2 N at 1.89 and 1.94 Å."]}}